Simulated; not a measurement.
{"material": "amorphous Si₄O₅N₂", "defect": "B in place of Si", "method": "These results are calculated by density functional theory, in the hybrid HSE06 unless a key names another functional. The film is modelled by 6 periodic cells, with no surface, which were chosen from 32 for a low energy, a wide gap and few dangling bonds. First learned NEP potentials quenched them from the melt at about 4 K/ps and a chosen density, with springs against gas molecules, and the learned PET-MAD-S 1.6 annealed those. r²SCAN then aged each by keeping whichever of over 100 local disturbances lowered it, and r²SCAN+rVV10 relaxed it to zero stress. Plain r²SCAN then relaxed its atoms once more. Each site is a random Si atom of a cell. The film only relaxes about the defect, and isn't melted or annealed with it, so an impurity that was there during growth may be bonded otherwise. Our plane-wave PAW DFT code relaxed each charge at fixed volume and spin, first in r²SCAN (500 eV) from distorted starts and from the neighbouring charges' structures, and then in HSE06 (450 eV) from the best of those, at the k-point (¼, ¼, ¼), with Γ too for the band edges. Spin–orbit coupling and zero-point motion are left out. Charged cells have Kumagai and Oba's correction, and vertical levels that of Gake et al., both in our own code, with the film's dielectric constants from perturbation theory in r²SCAN, at Γ in one to three of its cells.", "known_error": "In our tests, mostly on vacancies, H and main-group guests in oxides and nitrides, a site's thermodynamic level in HSE06 moved by 0.05 eV in VASP at the same structures (root mean square), by 0.2 in a cell four times as large, and by 0.2 with 60% more starts, which moved a mean of six sites by 0.1. Most hardly moved, and a few by 1 eV or more. Those starts moved HSE06's vertical levels by 0.4 eV, and formation energies in both HSE06 and r²SCAN by 0.2, apart from two sites in Si₃N₄. Where we compared them, HSE06's gaps of such cells lay from about 1.5 eV under measured ones (SiO₂ and AlN) to about 1 over (Nb₂O₅), so whether a level near an edge is in a real film's gap isn't settled.", "check_against_measurements": "We found no measured level of an identified defect in an amorphous nitride. In HSE06, eleven vertical levels in amorphous oxides were 0.9 eV from measured absorption, photoemission and detrapping energies (root mean square), which misses our bar of 0.6, though an absorption also has the attraction that these leave out. The error in a change was 1.2 eV, against 2.1 for predicting none. HSE06's thermodynamic levels in two silicate glasses failed against redox potentials in melts: under 80% of pairs were in order, and changes were worse than predicting none. A melt compensates each charge and these cells don't, and the errors follow the defect's charge, by about 1 eV for each unit.", "warnings": ["Some of these results are doubtful; see the notes after them."], "definitions": "A level is the Fermi level at which two relaxed charges are equal in energy, whatever barrier lies between them. A vertical level keeps the atoms of its first charge, and has no attraction between electron and hole. Each method's edges are its own highest filled and lowest empty levels of the same cell with nothing added. They can be tail states, and they and the film's own traps can lie on the miscoordinated atoms that a fast quench leaves. U is the level at which a charge gains an electron less that at which it loses one. It is given only at sites where every carrier is on or beside the defect, and the spin on the B changes in both steps with no bond between anions made or broken, so its mean needn't be the difference of the mean levels. A carrier counts as spread if under about half of it lies in a sphere of 15 atoms' volume. So small a cell can't hold a shallow, hydrogen-like state. A state with no unpaired electron is spin-restricted. Each method has its own state of each charge, which is the lowest that it found, except that one with a spread carrier has to be 0.7 eV lower to count, and one with a carrier trapped elsewhere 0.5 eV. Charges that weren't tried can be lower, as the film itself can trap further carriers. A bond is any contact within 0.45 Å of the covalent radii's sum that no third atom bridges at over 80°. Formation energies have the Fermi level at the method's own valence edge, and exchange atoms with α-rhombohedral B and Si. They leave out what the glass itself gained, where undoing the defect shows a gain. If the B held all the change, its formal valence would be the charge plus 4. An atom's spin or share is that in its Voronoi cell.", "charges_tried": ["0", "−1"], "site": "1 of 6", "place_angstrom": [8.55, 0.85, 5.99], "bonds_of_the_Si_that_was_there_in_r2scan": "O at 1.59, O at 1.61, O at 1.64, N at 1.71 Å", "the_host_cells_atoms_by_number_of_bonds_in_r2scan": {"N": {"3": 20}, "O": {"2": 50}, "Si": {"4": 40}}, "structure_before_relaxing_made_from_the_r2scan_host": {"lattice_angstrom": [[11.574, -0.04, 0.203], [-0.044, 11.236, -0.075], [0.204, -0.074, 11.599]], "positions_angstrom": {"N1": [2.67, 6.9, 1.96], "N2": [1.54, 3.91, 9.04], "N3": [3.67, 4.65, 10.01], "N4": [10.98, 0.37, 2.3], "N5": [0.62, 5.3, 3.11], "N6": [0.27, 7.25, 7.81], "N7": [1.15, 5.14, 0.28], "N8": [6.5, 8.74, 4.16], "N9": [10.29, 5.96, 1.54], "N10": [2.75, 3.07, 4.61], "N11": [1.92, 1.65, 2.44], "N12": [7.87, 10.14, 11.27], "N13": [1.7, 2.28, 6.72], "N14": [1.36, 7.11, 5.52], "N15": [8.42, 1.54, 7.54], "N16": [3.26, 4.47, 2.18], "N17": [1.49, 9.8, 2.0], "N18": [11.43, 2.34, 4.51], "N19": [8.1, 7.32, 2.9], "N20": [2.43, 0.16, 0.03], "O21": [5.03, 6.6, 9.18], "O22": [5.14, 10.23, 11.0], "O23": [9.09, 9.21, 4.62], "O24": [10.49, 8.68, 2.41], "O25": [7.11, 7.86, 7.9], "O26": [2.79, 9.64, 9.6], "O27": [0.71, 4.52, 5.67], "O28": [4.56, 1.7, 6.12], "O29": [4.95, 10.43, 5.58], "O30": [8.1, 6.98, 5.73], "O31": [11.71, 1.29, 11.48], "O32": [6.52, 8.1, 10.41], "O33": [8.93, 1.25, 0.52], "O34": [4.67, 2.24, 2.72], "O35": [6.33, 2.94, 8.44], "O36": [5.36, 6.6, 2.75], "O37": [9.65, 4.29, 3.81], "O38": [0.66, 7.75, 0.39], "O39": [8.67, 1.97, 4.79], "O40": [6.57, 4.82, 10.17], "O41": [9.39, 6.57, 8.12], "O42": [7.19, 5.27, 7.56], "O43": [3.96, 11.08, 2.03], "O44": [6.07, 8.76, 1.37], "O45": [10.72, 8.95, 6.55], "O46": [6.19, 0.11, 3.42], "O47": [8.95, 7.99, 0.44], "O48": [11.11, 3.14, 2.02], "O49": [4.96, 9.07, 8.33], "O50": [9.83, 3.55, 6.44], "O51": [6.29, 0.99, 0.99], "O52": [2.81, 6.11, 7.8], "O53": [3.79, 3.86, 7.25], "O54": [8.78, 3.76, 8.95], "O55": [-0.03, 10.13, 4.14], "O56": [10.63, 6.48, 5.3], "O57": [3.46, 11.07, 7.55], "O58": [9.87, 8.58, 9.67], "O59": [10.29, 10.28, -0.01], "O60": [2.61, 8.63, 7.2], "O61": [1.62, 1.22, 9.22], "O62": [2.36, 2.65, 11.34], "O63": [7.38, 11.01, 5.55], "O64": [10.97, 2.32, 8.45], "O65": [6.02, 0.39, 7.92], "O66": [7.38, 1.24, 10.1], "O67": [10.99, 6.29, 10.4], "O68": [3.18, 8.76, 0.27], "O69": [9.99, 0.11, 6.04], "O70": [4.81, 6.0, 0.34], "Si71": [4.82, 0.29, 6.83], "Si72": [9.46, 7.47, 1.89], "Si73": [10.55, 7.19, 9.12], "Si74": [10.32, 9.93, 5.36], "Si75": [7.99, 6.66, 7.31], "Si76": [7.72, 0.6, 11.55], "Si77": [11.48, 6.28, 0.26], "Si78": [3.31, 2.71, 6.21], "Si79": [10.71, 4.64, 2.61], "Si80": [1.83, 5.39, 1.9], "Si81": [1.97, 8.3, 1.23], "Si82": [9.33, 9.21, 11.08], "Si83": [0.55, 5.83, 4.74], "Si84": [7.03, 1.47, 8.54], "Si85": [4.16, 6.0, 1.83], "Si86": [5.09, 5.49, 10.39], "Si87": [9.56, 2.81, 7.87], "Si88": [7.22, 4.23, 8.8], "Si89": [0.19, 1.89, 2.67], "Si90": [10.39, 0.54, 0.69], "Si91": [3.44, 9.58, 8.15], "Si92": [3.52, 10.02, 10.98], "Si93": [2.18, 4.1, 10.68], "Si94": [6.43, 7.84, 2.67], "Si95": [6.4, 9.29, 11.47], "Si96": [2.42, 0.09, 1.76], "Si97": [11.45, 9.98, 2.73], "Si98": [1.88, 7.21, 7.16], "Si99": [5.89, 7.92, 8.93], "Si100": [1.03, 2.44, 8.3], "Si101": [5.31, 0.81, 2.28], "Si102": [11.34, 7.48, 6.39], "Si103": [2.99, 4.64, 8.42], "Si104": [1.13, 3.0, 5.26], "Si105": [1.7, 1.26, 10.84], "Si106": [8.04, 8.01, 4.49], "Si107": [6.23, 10.35, 4.61], "Si108": [3.19, 2.88, 2.95], "Si109": [9.87, 3.07, 4.88], "B110": [8.55, 0.85, 5.99]}}, "gap_in_hse06_ev": 5.95, "gap_in_r2scan_ev": 4.99, "levels": [{"charges": "0/−1", "above_valence_edge_in_hse06_ev": 1.44, "below_conduction_edge_in_hse06_ev": 4.51, "above_valence_edge_in_r2scan_ev": 0.86, "notes_on_hse06": ["Here the spin changes on the atoms beside the B, and hardly on the B itself."]}], "vertical_levels": [{"from_charge": "0", "to_charge": "−1", "above_valence_edge_in_hse06_ev": 2.88, "below_conduction_edge_in_hse06_ev": 3.07}, {"from_charge": "−1", "to_charge": "0", "above_valence_edge_in_hse06_ev": 0.33, "below_conduction_edge_in_hse06_ev": 5.62}], "states_in_hse06": [{"charge": "0", "unpaired_electrons": 1, "carriers": "on or beside the defect", "lowest_of_the_charges_tried_at_fermi_levels": "below 1.44 eV", "formation_energy_in_r2scan_ev": 3.25, "bonds_of_the_added_B": "O at 1.41, O at 1.44, O at 1.44, N at 1.71 Å", "atoms_with_most_spin": [{"atom": "N15", "spin": 0.83, "from_the_added_atom_angstrom": 1.7, "bonds": "B at 1.71, Si at 1.78, Si at 1.80 Å"}], "unpaired_electrons_tried_in_either_method": [1], "starts": {"HSE06": 3, "r²SCAN": 9}, "largest_force_ev_per_angstrom": 0.014, "relaxed_positions_of_atoms_that_moved_over_0.15_angstrom": {"N15": [8.44, 1.5, 7.38], "O35": [6.43, 2.85, 8.25], "O40": [6.53, 4.65, 10.12], "O63": [7.46, 11.17, 5.5], "O69": [9.82, 0.18, 6.07], "Si107": [6.36, 10.45, 4.56], "B110": [8.56, 0.82, 5.82]}}, {"charge": "−1", "unpaired_electrons": 0, "lowest_of_the_charges_tried_at_fermi_levels": "above 1.44 eV", "formation_energy_in_r2scan_ev": 4.11, "correction_included_in_hse06_ev": 0.42, "bonds_of_the_added_B": "O at 1.45, O at 1.46, O at 1.50, N at 1.58 Å", "unpaired_electrons_tried_in_either_method": [0], "starts": {"HSE06": 1, "r²SCAN": 7}, "largest_force_ev_per_angstrom": 0.043, "relaxed_positions_of_atoms_that_moved_over_0.15_angstrom": {"N15": [8.43, 1.48, 7.39], "O29": [5.04, 10.51, 5.48], "O63": [7.49, 11.14, 5.53], "Si84": [7.1, 1.41, 8.42], "Si107": [6.39, 10.47, 4.59]}}], "notes_on_the_results": {"warnings": ["HSE06 often shares a hole between two O in silica, as at five of our six sites of Al there, where spin resonance finds it on one."]}}